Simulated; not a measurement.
{"formula": "CsTlF2", "space_group": "C2/m", "property": "relaxed structure and formation energy", "method": {"name": "r²SCAN", "program": "our DFT code", "known_error": "On oxides and halides in our tests, it missed measured formation enthalpies by 0.07 eV per atom and volumes by 1% on average. Its competing phases and elements may have used any of our builds. Put on one zero, their energies agreed within 0.13 meV per atom in nine of ten, but about one magnetic run in fifty ended in another state."}, "notes": ["A learned potential took the relaxation's first steps, and DFT finished it. No distortion of lower symmetry was looked for, except any that an order of spins or orbitals brings, so the crystal may be unstable against one.", "The values with spin–orbit coupling rest on a further run, with no atom moved. All the others leave it out. In our tests on six compounds, our DFT code and VASP differed by 0.01 eV per atom on average in the coupling's effect on the formation energy.", "The hull is built from a list of measured and predicted phases of these elements, in the same method. Most of those were relaxed by a learned potential and then loosely by DFT, which in a few left the potential's cell as it was.", "Without spin–orbit coupling, which lowers free atoms of Tl, Pb, Bi and Po, the cohesive energy is too high.", "A label such as F1 counts that element's sites, in the structure's order.", "The formation energy is relative to bcc Cs, hcp Tl and F₂ molecules.", "Our list of phases has no other structure of this formula, so none was compared.", "Without spin–orbit coupling, the gap in r²SCAN of a halide of Tl or Pb is typically about 10% too narrow.", "With spin–orbit coupling a gap in r²SCAN is usually too narrow, so it needn't be nearer the real one than the gap without."], "structure": {"cell": {"a": 13.175, "b": 5.541, "c": 6.197, "beta": 117.73}, "sites": [["Cs", "4i", 0.1154, 0, 0.3654], ["Tl", "4i", 0.3647, 0, 0.0975], ["F", "4i", 0.1512, 0, 0.8936], ["F", "4i", 0.3549, 0, 0.4654]], "relaxed_in": "r²SCAN", "before_relaxation": {"source": "a calculated one from the Alexandria database", "space_group": "C2/m", "cell": {"a": 13.506, "b": 5.693, "c": 6.303, "beta": 117.18}, "sites": [["Cs", "4i", 0.1163, 0, 0.3661], ["Tl", "4i", 0.3613, 0, 0.1104], ["F", "4i", 0.1479, 0, 0.8933], ["F", "4i", 0.3536, 0, 0.4837]]}}, "values": {"formation_energy_eV_per_atom": -2.362, "energy_above_hull_meV_per_atom": 11, "cohesive_energy_eV_per_atom": 3.49, "band_gap_eV": 4.13, "gap_is_direct": false, "least_direct_gap_eV": 4.25, "density_g_per_cm3": 6.23, "volume_Å3_per_atom": 25.03, "magnetic_order": "none", "formation_energy_with_spin_orbit_eV_per_atom": -2.322, "band_gap_with_spin_orbit_eV": 3.95, "least_direct_gap_with_spin_orbit_eV": 4.07, "dimensions_of_bonding": 3, "is_polar": false, "nearest_neighbours_Å": {"Tl–F": 2.34, "Cs–F": 2.92}, "neighbours": {"Cs": "6 F at 2.92 to 3.17 Å", "Tl": "4 F (1 at 2.34, 1 at 2.49 and 2 at 2.78 Å) [TlF₄, all to one side, with angles of 86, 87 and 170°]", "F1": "3 Tl (1 at 2.49 and 2 at 2.78 Å) and 3 Cs (1 at 3.08, 1 at 3.11 and 1 at 3.17 Å)", "F2": "1 Tl at 2.34 Å and 3 Cs at 2.92 Å"}, "shortest_distances_of_other_pairs_Å": {"Tl–Tl": 3.86}, "lowest_mixture_of_other_formulas": [{"formula": "Cs3TlF4", "space_group": "R3m", "share_of_atoms": 0.667, "formation_energy_eV_per_atom": -2.619, "structure_is_by_analogy": true}, {"formula": "TlF", "space_group": "Pbcm", "share_of_atoms": 0.333, "formation_energy_eV_per_atom": -1.882, "structure_is_from": "the Materials Project"}], "energy_above_that_mixture_meV_per_atom": 11}, "notes_on_the_results": {"notes": ["Through its 4 F, Tl shares edges with 2 Tl, and corners with 2 Tl (Tl–F–Tl 170°). That count leaves out Cs.", "The relaxed crystal is itself among the listed phases, one from Alexandria.", "No moments survive from a start with parallel spins.", "The band gap is indirect, from a point near k = (0, 0.46, 0.5) to a point near k = (0, 0.46, 0). The least direct gap lies at a point near k = (0, 0.46, 0). Here k is in the reciprocal axes of the conventional cell."]}, "run_times": {"relaxation_and_ground_state": ["The learned potential PET-MAD, first guess at the structure, which DFT may not use (8 atoms): 10 s on 4 vCPUs (AMD EPYC).", "Our DFT code, r²SCAN single point, 3 runs (8 atoms): from 4 s (32 k-points) to 10 s (200 k-points) on 4 vCPUs (AMD EPYC), summing to 22 s.", "Our DFT code, r²SCAN relaxation (8 atoms, 48 k-points, 5 steps): 13 s on 4 vCPUs (AMD EPYC).", "Our DFT code, r²SCAN single point with band energies, 2 runs (8 atoms, 48 k-points): 8 s (bands at 17 k-points) and 10 s (bands at 80 k-points) on 4 vCPUs.", "Our DFT code, r²SCAN+SOC single point with band energies, 2 runs (8 atoms, 32 k-points): 6 s (bands at 12 k-points) and 7 s (with a search for the band edges over many further k-points) on 16 vCPUs (AMD EPYC).", "Together these used 7.7 vCPU-minutes."]}}